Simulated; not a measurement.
{"formula": "CdZn4Te4S", "space_group": "Imm2", "property": "point defect", "of": {"defect": "F on Te's site", "site": ["Te", "4d", 0, 0.3045, 0.3023]}, "method": {"name": "r²SCAN+rVV10 supercell at one k-point, searched from several starting structures in PBEsol, corrected for its size, and set against HSE06's band edges", "program": "VASP 6.6.1, with our DFT code for the band edges and the permittivity, and pydefect 0.10.1 for the correction", "known_error": "Twenty donors' levels were 0.15 eV from measured ones on average, but the seven deeper than 0.1 eV were 0.4 off and the worst 1.4; formation energies were 0.5 eV off for Schottky and Frenkel pairs, nearly all in halides, and a like calculation of neutral oxygen vacancies was 0.8 eV off."}, "notes": ["Charges from +1 to −1 were calculated, in a supercell of 50 atoms whose images lie 10.5 Å apart. There, at one mean-value k-point, away from Γ, VASP relaxed twelve defect structures with PBEsol, and then, with r²SCAN+rVV10, the best at each charge that the defect held. A relaxation stops, often at its first step in the second functional, once it is predicted to gain under 4 meV more in the first or 8 meV in the second, and that gain is counted. One that runs out of steps may have up to 50 meV left. The size correction (after Kumagai and Oba) uses a static permittivity of 10.2 to 10.3 by axis. Of two sites it is on the one that is lowest at a charge of +1, by 0.05 eV in PBEsol. Its other charges were started only there, and on another site its levels may differ.", "F₂ is taken as no richer than at 1000 K and 1 bar, and all else is at 0 K.", "Only the nearest neighbours are listed, so longer bonds may be left out.", "The remaining notes are on the crystal's structure and ground state.", "The gap in r²SCAN+rVV10 is typically 20 to 30% too narrow, by our tests.", "With spin–orbit coupling a gap in r²SCAN+rVV10 is usually too narrow, so it needn't be nearer the real one than the gap without."], "values": {"host_band_gap_eV": 2.01, "stable_charges": [1, -1], "transition_levels": [{"charges": "+1/-1", "above_valence_band_eV": 1.29, "below_conduction_band_eV": 0.73}], "formation_energy_with_fermi_level_at_valence_band_top_eV": {"+1": 0.64, "0": 2.5, "-1": 3.21}, "formation_energy_with_fermi_level_in_mid_gap_eV": 1.65, "growth_for_these_energies": {"favours_the_defect": "most", "chemical_potentials_from_elements_at_0_K_eV": {"F": -3.91, "Te": -1.03}, "in_equilibrium_with": ["the phases into which the crystal would decompose, in its place", "elemental Cd", "solid CdTe from the Materials Project", "solid ZnTe from the Materials Project", "solid ZnF₂ from the Materials Project"]}}, "structure": {"cell": {"a": 4.276, "b": 21.19, "c": 6.039}, "sites": [["Cd", "2a", 0, 0, 0], ["Zn", "4d", 0, 0.2031, 0.0543], ["Zn", "4d", 0, 0.4078, 0.0528], ["Te", "4d", 0, 0.1009, 0.3018], ["Te", "4d", 0, 0.3045, 0.3023], ["S", "2b", 0, 0.5, 0.2638]], "relaxed_in": "r²SCAN+rVV10", "starting_structure": "a calculated one, made by putting other elements into a structure from the Materials Project or the Crystallography Open Database and relaxing it with the learned potential PET-OMat"}, "ground_state": {"method": "r²SCAN+rVV10", "program": "our DFT code", "energy_above_hull_meV_per_atom": 28, "magnetic_order": "none"}, "notes_on_the_results": {"notes": ["Aligned by the mean electrostatic potential, HSE06's valence-band top lies 0.26 eV below r²SCAN+rVV10's, and its conduction-band bottom 0.21 eV above r²SCAN+rVV10's, whose gap is 1.54 eV with the supercell's settings. These values leave out spin–orbit coupling, which narrows the ground state's gap by 0.20 eV. Unless it is said below, a deep level stays put while those edges move, so its depth changes by that edge's shift.", "The level (+1/−1) takes more than one electron at once (negative U), and there the charge 0 lies 0.58 eV higher.", "At a charge of +1, it has 2 Zn at 2.00 Å, where Te had 4 Zn at 2.62 to 2.66 Å (of which 2 Zn are now 3.67 to 3.87 Å away), and lies 0.9 Å off the site. At a charge of −1, it has 2 Zn at 2.01 Å, where Te had 4 Zn at 2.62 to 2.66 Å (of which 2 Zn are now 2.99 to 3.11 Å away), and lies 1.2 Å off the site, and 2 Zn atoms have moved 0.8 to 1.0 Å towards the defect's site.", "These energies put the crystal 28 meV per atom above its competing phases of other formulas, which is within the functional's error, so it is taken as level with them, which narrows the chemical potentials' range or fixes them."]}, "run_times": {"this_property": ["Our DFT code, r²SCAN single point (10 atoms, 36 k-points): 5 s on 4 vCPUs (AMD EPYC 9R45).", "Our DFT code, r²SCAN single point (10 atoms, 200 k-points): 8 s on 16 vCPUs (Intel Xeon).", "Our DFT code, r²SCAN single point with band energies, 3 runs (10 atoms): from 15 s (36 k-points, bands at 4 k-points) to 32 s (36 k-points, bands at 60 k-points) on 4 vCPUs (Intel Xeon), summing to 68 s.", "Our DFT code, HSE06 single point with band energies (10 atoms, 48 k-points, bands at 1 k-point): 57 s on 16 vCPUs (AMD EPYC).", "Our DFT code, r²SCAN DFPT Γ-point phonons, permittivity and Born charges with their ground state (10 atoms, 64 k-points, 432-point k-mesh for the density and further k-points of its own for the field's response): 7 s on one H100 GPU.", "pydefect, finite-size charge corrections, 11 runs: 2 to 4 s each on 4 vCPUs, summing to 30 s.", "Its runs, timed or not, include those on the perfect crystal, and any on an element, but not those behind its hull of competing phases."]}}